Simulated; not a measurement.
{"material": "Sn(100) on Ti-ended Ti₂SnC(0001) (211 MAX structure)", "family": "metal films on conducting carbides and nitrides", "design": {"metal": "Sn(100)", "substrate": "Ti2SnC(0001):Ti"}, "interface": "Sn(100) on Ti-ended Ti₂SnC(0001) (211 MAX structure)", "metal_structure": "β-tin", "model": "A clean film on a clean face, at 0 K. It is strained to a common cell with at least six of its atoms to a layer, and never to a smaller one or a multiple of that, even where the two lattices match, so it usually meets the face at many different sites. The work of adhesion is the work to part them, or twice the metal's surface energy if that is less. The contact angle follows from it by the Young–Dupré equation.", "method": "r²SCAN+rVV10 with PAW at 450 eV, in the DFT code. The learned potential PET-MAD searched for the face's reconstruction and the film's placing, and DFT relaxed the lowest that it found, with the ceramic's lower half held and the film's outer layers rigid. There is no dipole correction. Each material's crystal and surface energy, and an insulator's band edges, were calculated once beforehand, and aren't among this design's timed runs.", "check_against_measurements": {"summary": "The work of adhesion was compared with published wetting, mostly read at second hand (Samsonov 1980, Xiao 1996, Nicholas 1998, Frage 2002, and others). Nearly all is of liquid drops, whose works were divided by 0.78, the median ratio of the liquids' measured tensions to the calculated surface energies. Only six pairs on these crystals were scored, too few for a verdict. Changes between Ag, Cu, Co and Ni on TiN were 0.89 J/m² off, against 1.68 for predicting none. The one change of substrate was 2.7 J/m² off, against a single doubtful angle for Co on ZrN, so the least change is supported only for a change of metal. On TiN and TiC, Ag, Cu, Co and Sn came out 0.5 to 1.2 J/m² too high. Pairs that reacted in the laboratory or were disputed were left out, though some are allowed here, such as Co on TiC. The angle was not scored, and the height is unchecked. Those six are all on the rock salt structure. Two that were found later, Cu on Mo₂C and Ag on Ti₂SnC, were missed by 0.1 and 0.2 J/m². The second was calculated to wet fully, so its value is just twice silver's surface energy. The other structures are unchecked, as are films of Sb, Bi and compounds.", "properties": {"work of adhesion": {"bar": "missed, with an error in a change of 1.30 J/m² where at most 0.45 was allowed, on 4 independent changes where 8 were needed", "least_change_taken_as_resolved": "1.5 J/m²"}}}, "warnings": ["This face's ending names its highest atoms, or an ionic crystal's highest cation, which needn't make up its whole outer plane."], "caution": "Some of these results are doubtful; see the notes after them.", "work_of_adhesion_J_per_m2": 1.19, "work_to_part_J_per_m2": 3.31, "work_to_part_before_sides_relax_J_per_m2": 3.65, "work_to_part_by_PET_MAD_J_per_m2": 3.11, "given_back_as_sides_relax_J_per_m2": {"film": 0.32, "ceramic": 0.02}, "contact_angle_degrees": 0, "metal_surface_energy_J_per_m2": 0.59, "ceramic_surface_energy_mean_of_both_faces_J_per_m2": 2.21, "first_layer_above_highest_ceramic_atom_angstrom": 2.3, "first_layer_to_nearest_ceramic_atom": {"Sn–Ti": {"least_angstrom": 2.84, "mean_angstrom": 2.9, "film_atoms": 12, "film_atoms_near_the_least": 12, "near_means_within_angstrom": 0.35}, "Sn–C": {"least_angstrom": 3.77, "mean_angstrom": 3.84, "film_atoms": 12, "film_atoms_near_the_least": 12, "near_means_within_angstrom": 0.35}, "Sn–Sn": {"least_angstrom": 7.01, "mean_angstrom": 7.07, "film_atoms": 12, "film_atoms_near_the_least": 12, "near_means_within_angstrom": 0.35}}, "in_the_top_angstrom_of_a_cell_of_the_bare_face": "1 Ti", "area_angstrom2": 112.1, "film_principal_strains": [0.0412, -0.0302], "angle_as_laid_between_film_shortest_in_plane_bond_and_face_shortest_repeat_degrees": 2.2, "k_mesh": [3, 3, 1], "crystals": ["Ti₂SnC is indexed in P63/mmc, with a = 3.156 Å, c = 13.692 Å, as DFT relaxed it. It started from the Materials Project's entry mp-3871, which PET-MAD relaxed first."], "structure_relaxed_by_PET_MAD": {"cell_angstrom": [[-3.156, 10.933, 0.0], [-7.89, -8.2, 0.0], [0.0, 0.0, 33.903]], "elements": ["Ti", "Ti", "Ti", "Ti", "Ti", "Ti", "Ti", "Ti", "Ti", "Ti", "Ti", "Ti", "Ti", "C", "C", "C", "C", "C", "C", "C", "C", "C", "C", "C", "C", "C", "Ti", "Ti", "Ti", "Ti", "Ti", "Ti", "Ti", "Ti", "Ti", "Ti", "Ti", "Ti", "Ti", "Sn", "Sn", "Sn", "Sn", "Sn", "Sn", "Sn", "Sn", "Sn", "Sn", "Sn", "Sn", "Sn", "Ti", "Ti", "Ti", "Ti", "Ti", "Ti", "Ti", "Ti", "Ti", "Ti", "Ti", "Ti", "Ti", "C", "C", "C", "C", "C", "C", "C", "C", "C", "C", "C", "C", "C", "Ti", "Ti", "Ti", "Ti", "Ti", "Ti", "Ti", "Ti", "Ti", "Ti", "Ti", "Ti", "Ti", "Sn", "Sn", "Sn", "Sn", "Sn", "Sn", "Sn", "Sn", "Sn", "Sn", "Sn", "Sn", "Sn", "Sn", "Sn", "Sn", "Sn", "Sn", "Sn", "Sn", "Sn", "Sn", "Sn", "Sn", "Sn", "Sn", "Sn", "Sn", "Sn", "Sn", "Sn", "Sn", "Sn", "Sn", "Sn", "Sn", "Sn", "Sn", "Sn", "Sn", "Sn", "Sn", "Sn", "Sn", "Sn", "Sn", "Sn", "Sn", "Sn", "Sn", "Sn", "Sn", "Sn", "Sn", "Sn", "Sn", "Sn", "Sn", "Sn", "Sn", "Sn"], "positions_angstrom": [[-9.476, -1.831, 17.138], [-7.891, 0.906, 17.143], [-6.335, 3.633, 17.109], [-4.733, 6.41, 17.104], [-7.875, -4.56, 17.141], [-6.307, -1.82, 17.141], [-4.734, 0.936, 17.142], [-3.126, 3.643, 17.098], [-9.472, 3.645, 17.149], [-4.715, -4.559, 17.149], [-3.156, -1.814, 17.142], [-1.573, 0.929, 17.139], [-3.16, 9.108, 17.138], [-9.467, -0.002, 16.013], [-7.892, 2.732, 16.013], [-6.31, 5.469, 16.006], [-4.734, 8.204, 16.006], [-7.882, -2.736, 16.014], [-6.31, 0.001, 16.016], [-4.733, 2.738, 15.998], [-3.152, 5.472, 15.994], [-6.304, -5.468, 16.017], [-4.73, -2.73, 16.017], [-3.152, 0.007, 16.015], [-1.571, 2.738, 16.002], [-11.045, 2.734, 16.016], [-7.887, -0.91, 14.896], [-6.313, 1.819, 14.889], [-4.734, 4.56, 14.896], [-3.148, 7.296, 14.884], [-6.304, -3.644, 14.898], [-4.73, -0.905, 14.898], [-3.154, 1.821, 14.884], [-1.566, 4.562, 14.883], [-7.893, 4.559, 14.892], [-6.316, 7.296, 14.889], [-1.576, -0.905, 14.895], [-7.884, -6.376, 14.897], [-9.467, 1.825, 14.897], [-9.463, -1.826, 12.551], [-7.889, 0.905, 12.554], [-6.31, 3.639, 12.553], [-4.732, 6.374, 12.552], [-7.884, -4.561, 12.553], [-6.308, -1.827, 12.556], [-4.732, 0.905, 12.553], [-3.153, 3.64, 12.553], [-9.465, 3.638, 12.554], [-4.732, -4.56, 12.553], [-3.154, -1.825, 12.554], [-1.573, 0.907, 12.553], [-3.154, 9.109, 12.553], [-7.89, -0.911, 10.214], [-6.312, 1.822, 10.214], [-4.734, 4.556, 10.214], [-3.156, 7.289, 10.214], [-6.312, -3.644, 10.214], [-4.734, -0.911, 10.214], [-3.156, 1.822, 10.214], [-1.578, 4.556, 10.214], [-7.89, 4.556, 10.214], [-6.312, 7.289, 10.214], [-1.578, -0.911, 10.214], [-7.89, -6.378, 10.214], [-9.468, 1.822, 10.214], [-9.469, -0.0, 9.098], [-7.891, 2.733, 9.098], [-6.312, 5.467, 9.098], [-4.734, 8.2, 9.098], [-7.891, -2.733, 9.098], [-6.312, -0.0, 9.098], [-4.734, 2.733, 9.098], [-3.156, 5.467, 9.098], [-6.312, -5.467, 9.098], [-4.734, -2.733, 9.098], [-3.156, -0.0, 9.098], [-1.578, 2.733, 9.098], [-0.0, 0.0, 9.098], [-9.468, -1.822, 7.999], [-7.89, 0.911, 7.999], [-6.312, 3.644, 7.999], [-4.734, 6.378, 7.999], [-7.89, -4.556, 7.999], [-6.312, -1.822, 7.999], [-4.734, 0.911, 7.999], [-3.156, 3.644, 7.999], [-9.468, 3.644, 7.999], [-4.734, -4.556, 7.999], [-3.156, -1.822, 7.999], [-1.578, 0.911, 7.999], [-3.156, 9.111, 7.999], [-7.885, -0.914, 5.5], [-6.307, 1.819, 5.5], [-4.729, 4.552, 5.5], [-3.151, 7.286, 5.5], [-6.307, -3.648, 5.5], [-4.729, -0.914, 5.5], [-3.151, 1.819, 5.5], [-1.573, 4.552, 5.5], [-7.885, 4.552, 5.5], [-6.307, 7.286, 5.5], [-1.573, -0.914, 5.5], [-7.885, -6.381, 5.5], [-9.463, 1.819, 5.5], [-11.015, 4.548, 19.632], [-11.037, 10.007, 19.48], [-12.652, 1.876, 19.455], [-11.121, -1.045, 19.469], [-15.762, 1.83, 19.473], [-15.667, -3.659, 19.492], [-12.695, 7.258, 19.453], [-9.505, 1.76, 19.47], [-14.281, 4.704, 19.453], [-14.13, -1.012, 19.512], [-17.346, 4.668, 19.46], [-17.349, -0.915, 19.49], [-9.44, 7.231, 22.451], [-6.335, 1.858, 22.38], [-12.475, 7.084, 22.374], [-9.615, 1.746, 22.407], [-14.24, 4.663, 22.391], [-14.037, -0.565, 22.501], [-8.344, 4.473, 22.399], [-11.049, 10.046, 22.421], [-12.567, 2.127, 22.362], [-14.124, 9.661, 22.406], [-15.844, 1.876, 22.405], [-13.194, -3.466, 22.765], [-9.706, 3.981, 25.469], [-11.284, 9.447, 25.469], [-12.862, 3.07, 25.469], [-11.284, -2.397, 25.469], [-16.018, 2.158, 25.469], [-14.44, -3.308, 25.469], [-11.284, 6.486, 25.469], [-9.706, 1.02, 25.469], [-14.44, 5.575, 25.469], [-12.862, 0.108, 25.469], [-17.596, 4.664, 25.469], [-16.018, -0.803, 25.469], [-8.917, 7.169, 28.403], [-7.338, 1.703, 28.403], [-12.073, 6.258, 28.403], [-10.495, 0.792, 28.403], [-15.229, 5.347, 28.403], [-13.651, -0.119, 28.403], [-8.917, 4.208, 28.403], [-10.495, 9.675, 28.403], [-12.073, 3.297, 28.403], [-13.651, 8.764, 28.403], [-15.229, 2.386, 28.403], [-13.651, -3.08, 28.403]]}, "structure_relaxed_by_DFT": {"cell_angstrom": [[-3.156, 10.933, 0.0], [-7.89, -8.2, 0.0], [0.0, 0.0, 33.903]], "elements": ["Ti", "Ti", "Ti", "Ti", "Ti", "Ti", "Ti", "Ti", "Ti", "Ti", "Ti", "Ti", "Ti", "C", "C", "C", "C", "C", "C", "C", "C", "C", "C", "C", "C", "C", "Ti", "Ti", "Ti", "Ti", "Ti", "Ti", "Ti", "Ti", "Ti", "Ti", "Ti", "Ti", "Ti", "Sn", "Sn", "Sn", "Sn", "Sn", "Sn", "Sn", "Sn", "Sn", "Sn", "Sn", "Sn", "Sn", "Ti", "Ti", "Ti", "Ti", "Ti", "Ti", "Ti", "Ti", "Ti", "Ti", "Ti", "Ti", "Ti", "C", "C", "C", "C", "C", "C", "C", "C", "C", "C", "C", "C", "C", "Ti", "Ti", "Ti", "Ti", "Ti", "Ti", "Ti", "Ti", "Ti", "Ti", "Ti", "Ti", "Ti", "Sn", "Sn", "Sn", "Sn", "Sn", "Sn", "Sn", "Sn", "Sn", "Sn", "Sn", "Sn", "Sn", "Sn", "Sn", "Sn", "Sn", "Sn", "Sn", "Sn", "Sn", "Sn", "Sn", "Sn", "Sn", "Sn", "Sn", "Sn", "Sn", "Sn", "Sn", "Sn", "Sn", "Sn", "Sn", "Sn", "Sn", "Sn", "Sn", "Sn", "Sn", "Sn", "Sn", "Sn", "Sn", "Sn", "Sn", "Sn", "Sn", "Sn", "Sn", "Sn", "Sn", "Sn", "Sn", "Sn", "Sn", "Sn", "Sn", "Sn", "Sn"], "positions_angstrom": [[-9.473, -1.838, 17.064], [-7.891, 0.892, 17.076], [-6.32, 3.635, 17.036], [-4.732, 6.388, 17.02], [-7.864, -4.572, 17.063], [-6.304, -1.829, 17.074], [-4.739, 0.928, 17.07], [-3.134, 3.645, 17.016], [-9.48, 3.644, 17.07], [-4.712, -4.573, 17.076], [-3.163, -1.826, 17.072], [-1.573, 0.922, 17.062], [-3.159, 9.099, 17.07], [-9.465, -0.009, 15.961], [-7.886, 2.728, 15.967], [-6.313, 5.464, 15.944], [-4.736, 8.191, 15.954], [-7.879, -2.74, 15.961], [-6.311, -0.006, 15.961], [-4.734, 2.727, 15.942], [-3.145, 5.47, 15.934], [-6.301, -5.474, 15.957], [-4.73, -2.74, 15.961], [-3.159, -0.001, 15.968], [-1.574, 2.736, 15.948], [-11.048, 2.726, 15.966], [-7.884, -0.918, 14.84], [-6.314, 1.811, 14.836], [-4.733, 4.552, 14.837], [-3.144, 7.29, 14.829], [-6.302, -3.648, 14.84], [-4.732, -0.914, 14.842], [-3.158, 1.81, 14.832], [-1.56, 4.557, 14.83], [-7.893, 4.551, 14.837], [-6.318, 7.289, 14.832], [-1.578, -0.912, 14.845], [-7.884, -6.386, 14.838], [-9.468, 1.817, 14.846], [-9.464, -1.823, 12.522], [-7.891, 0.906, 12.527], [-6.311, 3.642, 12.523], [-4.732, 6.376, 12.523], [-7.884, -4.559, 12.525], [-6.309, -1.824, 12.527], [-4.735, 0.908, 12.524], [-3.154, 3.642, 12.523], [-9.466, 3.638, 12.525], [-4.733, -4.559, 12.523], [-3.156, -1.822, 12.526], [-1.576, 0.908, 12.525], [-3.156, 9.112, 12.525], [-7.89, -0.911, 10.214], [-6.312, 1.822, 10.214], [-4.734, 4.556, 10.214], [-3.156, 7.289, 10.214], [-6.312, -3.644, 10.214], [-4.734, -0.911, 10.214], [-3.156, 1.822, 10.214], [-1.578, 4.556, 10.214], [-7.89, 4.556, 10.214], [-6.312, 7.289, 10.214], [-1.578, -0.911, 10.214], [-7.89, -6.378, 10.214], [-9.468, 1.822, 10.214], [-9.469, 0.0, 9.098], [-7.891, 2.733, 9.098], [-6.312, 5.467, 9.098], [-4.734, 8.2, 9.098], [-7.891, -2.733, 9.098], [-6.312, 0.0, 9.098], [-4.734, 2.733, 9.098], [-3.156, 5.467, 9.098], [-6.312, -5.467, 9.098], [-4.734, -2.733, 9.098], [-3.156, 0.0, 9.098], [-1.578, 2.733, 9.098], [-0.0, 0.0, 9.098], [-9.468, -1.822, 7.999], [-7.89, 0.911, 7.999], [-6.312, 3.644, 7.999], [-4.734, 6.378, 7.999], [-7.89, -4.556, 7.999], [-6.312, -1.822, 7.999], [-4.734, 0.911, 7.999], [-3.156, 3.644, 7.999], [-9.468, 3.644, 7.999], [-4.734, -4.556, 7.999], [-3.156, -1.822, 7.999], [-1.578, 0.911, 7.999], [-3.156, 9.111, 7.999], [-7.885, -0.914, 5.5], [-6.307, 1.819, 5.5], [-4.729, 4.552, 5.5], [-3.151, 7.286, 5.5], [-6.307, -3.648, 5.5], [-4.729, -0.914, 5.5], [-3.151, 1.819, 5.5], [-1.573, 4.552, 5.5], [-7.885, 4.552, 5.5], [-6.307, 7.286, 5.5], [-1.573, -0.914, 5.5], [-7.885, -6.381, 5.5], [-9.463, 1.819, 5.5], [-11.023, 4.541, 19.521], [-11.052, 9.974, 19.365], [-12.649, 1.868, 19.349], [-11.126, -1.122, 19.368], [-15.753, 1.854, 19.359], [-15.651, -3.664, 19.386], [-12.69, 7.235, 19.331], [-9.518, 1.745, 19.373], [-14.329, 4.759, 19.345], [-14.098, -1.052, 19.394], [-17.353, 4.669, 19.355], [-17.297, -0.938, 19.382], [-9.289, 7.256, 22.322], [-6.432, 1.838, 22.257], [-12.34, 7.003, 22.206], [-9.672, 1.575, 22.284], [-14.332, 4.773, 22.248], [-13.932, -0.506, 22.323], [-8.47, 4.387, 22.253], [-10.99, 9.955, 22.288], [-12.572, 2.272, 22.222], [-14.084, 9.476, 22.289], [-15.779, 1.949, 22.271], [-13.326, -3.467, 22.544], [-9.717, 4.005, 25.301], [-11.295, 9.471, 25.301], [-12.873, 3.094, 25.301], [-11.295, -2.373, 25.301], [-16.029, 2.182, 25.301], [-14.451, -3.284, 25.301], [-11.295, 6.51, 25.301], [-9.717, 1.044, 25.301], [-14.451, 5.599, 25.301], [-12.873, 0.132, 25.301], [-17.607, 4.688, 25.301], [-16.029, -0.779, 25.301], [-8.928, 7.193, 28.235], [-7.35, 1.727, 28.235], [-12.084, 6.282, 28.235], [-10.506, 0.816, 28.235], [-15.24, 5.371, 28.235], [-13.662, -0.095, 28.235], [-8.928, 4.232, 28.235], [-10.506, 9.699, 28.235], [-12.084, 3.321, 28.235], [-13.662, 8.788, 28.235], [-15.24, 2.41, 28.235], [-13.662, -3.056, 28.235]]}, "work_of_adhesion_is_capped": "The calculated work to part is larger than the metal's own work of cohesion, so the work of adhesion is the latter. The work to part is the interface's, and a margin of under about 0.1 J/m² doesn't settle which would break first.", "notes_on_the_results": {"warnings": ["The first layer's atoms have moved sideways against one another by 1.1 Å in rms, so that layer has turned or rearranged under the rest of the film, and the results are for that structure. In PET-MAD this placing takes 3.11 J/m² to part, against a median of 3.11 for all 16."]}, "run_times": ["search of a film's placings with PET-MAD (152 atoms): 176 s on 16 vCPUs (AMD EPYC).", "r²SCAN+rVV10 relaxation of a slab, 6 runs (48 to 152 atoms): 45 to 2,021 s each on 16 vCPUs (AMD EPYC, Intel Xeon)."]}